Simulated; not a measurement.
{"formula": "Cu2AuAl2", "space_group": "C2/m", "property": "orbital make-up of the electronic states", "method": {"name": "r²SCAN, with Löwdin's projections of the states", "program": "our DFT code", "known_error": "In our tests on 61 crystals, our DFT code and VASP agreed within 0.05 eV on a centre and 1 point on a share nine times in ten, but another choice of orbitals often changes a share by 10 to 60% of itself, and typically moves a centre by 0.1 eV, or by 0.3 for an early metal's d and 0.7 for a metal's p."}, "notes": ["Our DFT code projects the states on free atoms' orbitals, made orthogonal by Löwdin's method, and our own script averages over energy, so counts and shares are approximate.", "A shell's centre is the mean energy of the middle 80% of its filled states, over all its element's atoms, and its marks are the means around their 10% and 90% points. Its count includes its share of the bonds, so a formally empty shell has one too.", "Energies are from the Fermi level, and states are counted down to −12 eV, or −17 for Al 3p. A shell may have gaps between its marks, so its centre is a mean and needn't be a level. Weight in a distant band can pull a mark far out, and the centre too.", "Densities of states are of both spins, and are converged to about 5%, except beside narrow peaks and in dips. Those at the Fermi level are averaged over about 0.1 eV, so beside a steep edge they take in its tail.", "The rest of the states lies in shells that aren't named, such as most elements' outer s, or in no orbital, as between the atoms. Most metals' empty p shells aren't projected on, so their neighbours' counts and shares take in part of that weight.", "These states are calculated without spin–orbit coupling, which would split Au 5d."], "caution": "The crystal's structure or ground state is in some doubt; see the notes after the results.", "values": {"filled_shells": {"Cu 3d": {"electrons_per_atom": 9.7, "centre_eV": -3.79, "lower_mark_eV": -5.2, "upper_mark_eV": -2.8}, "Au 5d": {"electrons_per_atom": 9.6, "centre_eV": -6.18, "lower_mark_eV": -7.4, "upper_mark_eV": -3.8}, "Al 3p": {"electrons_per_atom": 2.6, "centre_eV": -4.62, "lower_mark_eV": -8.8, "upper_mark_eV": -0.9}}, "states_at_the_fermi_level_per_eV_per_atom": 0.2, "mean_states_per_eV_per_atom_in_ranges_from_the_fermi_level": {"−1.5 to 0 eV": 0.24, "−0.3 to 0 eV": 0.2, "0 to 0.3 eV": 0.22, "0 to 1.5 eV": 0.26}, "shares_at_the_fermi_level_percent": {"Al 3p": 46, "Cu 3d": 11, "Au 5d": 6, "the rest": 37}, "states_at_the_fermi_level_per_eV_per_atom_of_its_element": {"Cu 3d": 0.057, "Au 5d": 0.058, "Al 3p": 0.23}}, "structure": {"cell": {"a": 8.507, "b": 3.49, "c": 6.432, "beta": 133.43}, "sites": [["Cu", "4i", 0.19, 0, 0.5859], ["Au", "2a", 0, 0, 0], ["Al", "4i", 0.4121, 0, 0.2237]], "relaxed_in": "r²SCAN", "starting_structure": "a calculated one from the Alexandria database"}, "ground_state": {"method": "r²SCAN", "program": "our DFT code", "energy_above_hull_meV_per_atom": 72, "magnetic_order": "none"}, "notes_on_the_results": {"notes": ["Within 1.5 eV of the Fermi level the density of states, per eV and atom and averaged over about 0.1 eV, is highest (0.30) at the upper end of that range. Within 1.5 eV of the Fermi level it is lowest (0.20) at −0.10 eV.", "The remaining notes are on the crystal's structure and ground state.", "The crystal's relaxation moved far from the starting structure."]}, "run_times": {"this_property": ["Our DFT code, r²SCAN single point with density of states (5 atoms, 12×12×12 k-mesh, 22×22×22 k-mesh for the density of states): 37 s on 16 vCPUs (AMD EPYC)."]}}